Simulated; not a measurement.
{"step": "SiCl2N(CH3)2* → N(CH3)2* + SiCl2*", "face": "PtSi(011)", "about": "Part of a network of reactions for the thermal atomic layer deposition of PtSi on itself. The slab was cut from the crystal at rev-vdW-DF2's lattice (a = 5.657, b = 3.626, c = 5.967 Å), and is 8.2 Å thick, with its lowest 50% of atoms held and Si outermost. In rev-vdW-DF2 it had the lowest surface energy of 37 endings of 9 low-index faces that aren't polar, each in its smallest cell, at chemical potentials midway between those of the film's equilibria with its two neighbouring solids. In rev-vdW-DF2's tests of this slab with Cl, CO and an adatom, a finer k-mesh than the energies' moved an energy of adsorption by up to 0.02 eV (1.4%), and more held layers by 0.11 eV (9.7%), where the percentages are of those energies' mean size.", "method": "Plane-wave PAW DFT in our DFT code. rev-vdW-DF2 made the structures and vibrations, from starts that learned potentials proposed, and r²SCAN+rVV10, optB88-vdW and RPBE are single points on those structures. optB88-vdW is close kin to rev-vdW-DF2, so their agreement shows little, and RPBE has no dispersion, so it binds large fragments too weakly. A star marks what is adsorbed. Each fragment is alone in its cell on a clean face, where a film that grows is crowded and rough. Energies are electronic, with no zero-point energy unless they say so. The slab is Pt48Si48, with its lowest 48 atoms held, in a cell of 1.58 nm² by 25 Å, with a dipole correction. Its k-mesh is 2×2 shifted for structures and 2×2 shifted for energies, which are extrapolated from a Gaussian smearing of 0.2 eV. Each energy had a search for lower electronic states. rev-vdW-DF2's also tested for a magnet, and the other methods have spin only where it found one. Wavenumbers are with the slab held still, so by the reduced mass the stretch of a bond to one of its atoms is too low, by up to about half where that atom is much the lighter. Reactants and products are each at their lowest found, and apart, from runs that aren't among those timed here. Atoms count as bonded within 1.22 times the sum of their covalent radii plus 0.1 Å, and hollows of different stacking aren't told apart.", "search": "The learned potential PET-MAD began 18 scans and 40 guesses with the bonds half made, and refined the lowest, which it also tried at 24 other places. Another learned potential climbed from 32 copies of the lowest tops. DFT tried 4 of the lowest paths, and a lower one may exist. Moves between sites and conformers are taken to be faster than the step. One calculator jumped between all these structures, which is the likely cause of any warning on its trajectory's energy.", "known_errors": ["Against 15 barriers of small molecules on Ru, Rh, Ir and NiAl, derived from measurements (three are those of functionals that match molecular beams, one of them RPBE), the mean absolute error was 0.41 eV (46% of the mean size) in rev-vdW-DF2, 0.50 (55%) in r²SCAN+rVV10, 0.35 (39%) in optB88-vdW and 0.16 (18%) in RPBE. On average rev-vdW-DF2 put the 7 from the gas 0.56 eV (77%) too low, the 5 splittings on the surface 0.29 eV (31%) too low and the 3 recombinations 0.28 eV (22%) too high. In rev-vdW-DF2, 29 differences between them of over 0.2 eV (0.87 on average) were 58% off, and 86% had the right sign. So rev-vdW-DF2 missed our pass mark (0.2 eV and 25%, with differences under 50% off and 85% right in sign). RPBE met it. Trends between faces are barely tested. No measured case had a halogen, a precursor or a large ligand, or was on Mo or a silicide.", "A random 162 steps were searched again on PET-MAD alone, about three times as hard and from another seed. In rev-vdW-DF2 its top was over 0.1 eV lower (about 14% of a typical barrier) in 24, and that much higher in 11. Only 10 of the lower ones were converged saddles that lead to the products, and those were at most 0.5 eV lower.", "As a test of the program alone, VASP made r²SCAN+rVV10 single points on the same structures for 1099 steps of smaller fragments without spin. Its barriers differed from our DFT code's by a mean 0.004 eV (0.6% of their mean size), and by at most 0.03."], "outcome": "The top is a saddle that was converged on DFT's forces, with a negative curvature along its mode. DFT relaxations from its two sides gave the structures before and after it. Those could stop at 0.05 eV/Å, so either may be a shelf and no true minimum.", "top_above_the_reactants_eV": {"rev-vdW-DF2": 0.67, "r²SCAN+rVV10": 0.89, "optB88-vdW": 0.67, "RPBE": 0.88, "range": "0.22 eV, 28% of their mean size (0.22 eV without RPBE)"}, "reaction_energy_eV": {"rev-vdW-DF2": 0.09, "r²SCAN+rVV10": 0.22, "optB88-vdW": 0.08, "RPBE": -0.05, "range": "0.27 eV, 245% of their mean size (0.14 eV without RPBE)", "signs": "differ, but only by RPBE's"}, "rates": {"about": "By transition-state theory, at kT/h over the highest in free energy of the top and the two sides, with no tunnelling, diffusion or count of equivalent paths. Where two fragments meet, a constant is per site, and is to be multiplied by both coverages. The adsorbate's atoms vibrate harmonically on a rigid slab, with imaginary modes and those under 50 cm⁻¹ raised to that, which understates the entropy of what is loosely bound.", "°C": [200, 300, 400], "forward": {"rev-vdW-DF2_zero_point_change_to_the_top_eV": -0.06, "rev-vdW-DF2_prefactor_over_the_top_at_300_°C_per_s": "1.2e+13", "log10_rate_constant_per_s": {"rev-vdW-DF2": [6.5, 7.7, 8.5], "r²SCAN+rVV10": [4.1, 5.8, 6.9], "optB88-vdW": [6.5, 7.7, 8.5], "RPBE": [4.3, 5.9, 7.0], "range": [2.4, 1.9, 1.6], "range_without_RPBE": [2.4, 1.9, 1.6]}}, "backward": {"rev-vdW-DF2_zero_point_change_to_the_top_eV": 0.01, "rev-vdW-DF2_prefactor_over_the_top_at_300_°C_per_s": "2.4e+11", "log10_rate_constant_per_s": {"rev-vdW-DF2": [5.1, 6.2, 7.0], "r²SCAN+rVV10": [4.2, 5.4, 6.3], "optB88-vdW": [5.0, 6.1, 6.9], "RPBE": [1.4, 3.1, 4.3], "range": [3.7, 3.1, 2.7], "range_without_RPBE": [0.9, 0.8, 0.7]}}}, "in_rev-vdW-DF2": {"apart": {"SiCl2N(CH3)2*": "N to 1 Si; Si to 1 Si", "N(CH3)2*": "N to 1 Si", "SiCl2*": "Si to 2 Pt and 1 Si"}, "along_the_path": {"before": {"eV_against_the_top_on_the_structures_mesh": -0.28, "parting_N5–Si10_Å": 1.99, "bonded": "N to 1 Si; Si to 2 Pt"}, "top": {"eV_against_the_top_on_the_structures_mesh": 0.0, "parting_N5–Si10_Å": 2.66, "bonded": "N to 1 Si; Si to 2 Pt"}, "after": {"eV_against_the_top_on_the_structures_mesh": -0.64, "parting_N5–Si10_Å": 3.96, "bonded": "N to 1 Si; Si to 2 Pt and 1 Si"}}, "at_the_top": {"bonds_to_the_slab_Å": {"N5–Si(s)": [1.79], "Si10–Pt(s)": [2.48, 2.52]}, "own_bonds_Å": {"C1–N5": 1.47, "N5–C6": 1.47, "Si10–Cl11": 2.1, "Si10–Cl12": 2.11}, "bader_charge_e": -0.31, "bader_charges_e": {"C1": 0.3, "N5": -1.38, "C6": 0.31, "Si10": 1.77, "Cl11": -0.73, "Cl12": -0.71}, "work_function_eV": {"clean": 5.07, "with_it": 4.78}, "d_band_centre_of_the_bonded_atoms_when_clean_eV": -3.4, "largest_move_of_a_slab_atom_Å": 0.19, "wavenumbers_cm-1": "113i 41 66 85 106 128 131 141 194 215 227 243 283 296 347 464 475 536 904 1023 1069 1113 1120 1215 1387 1411 1415 1427 1431 1448 2882 2906 2975 2980 3002 3029", "structure_Å": "C1 0.00 0.00 2.57; H2 1.08 -0.08 2.77; H3 -0.53 0.10 3.53; H4 -0.33 -0.93 2.09; N5 -0.30 1.17 1.72; C6 0.08 2.41 2.41; H7 -0.41 2.44 3.39; H8 1.18 2.46 2.55; H9 -0.24 3.28 1.82; Si10 -2.88 0.86 1.15; Cl11 -3.53 -0.67 2.42; Cl12 -3.10 2.47 2.49; Si(s) 0.08 1.03 -0.02; Pt(s) -3.96 1.75 -0.95; Pt(s) -1.88 -0.21 -0.85"}}, "run_times": ["a search for a fragment's poses with the learned potential PET-MAD (108 atoms): 743 s on 16 vCPUs (AMD EPYC).", "a search for a step's saddles with the learned potential PET-MAD (108 atoms): 930 s on 16 vCPUs (AMD EPYC).", "rev-vdW-DF2 search for a saddle and its ends in our DFT code, with the learned potential PET-MAD choosing the steps, 2 runs (108 atoms): 506 to 1,391 s each on 16 vCPUs (AMD EPYC, Intel Xeon).", "rev-vdW-DF2 relaxation of a slab in our DFT code (96 atoms): 43 s on 16 vCPUs (AMD EPYC).", "rev-vdW-DF2 single point on a slab in our DFT code, with a search for lower electronic states, 3 runs (96 to 108 atoms): 25 to 823 s each on 16 vCPUs (AMD EPYC, Intel Xeon).", "r²SCAN+rVV10 single point on a slab in our DFT code, with a search for lower electronic states, 2 runs (96 to 108 atoms): 137 to 162 s each on 16 vCPUs (AMD EPYC).", "optB88-vdW single point on a slab in our DFT code, with a search for lower electronic states, 2 runs (96 to 108 atoms): 42 to 79 s each on 16 vCPUs (AMD EPYC, Intel Xeon).", "RPBE single point on a slab in our DFT code, with a search for lower electronic states, 2 runs (96 to 108 atoms): 25 to 39 s each on 16 vCPUs (AMD EPYC).", "searches for saddles and their ends with a learned potential, and not DFT (108 atoms): 9 s on one shared H100.", "rev-vdW-DF2 force constants of an adsorbate by finite differences in our DFT code, 2 runs (108 atoms): 935 to 1,011 s each on 16 vCPUs (AMD EPYC)."]}